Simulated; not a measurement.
{"formula": "Zr5Ni2Pt", "space_group": "I4/mcm", "property": "plasma frequency and Fermi velocity", "method": {"name": "r²SCAN", "program": "The DFT code and BoltzTraP2 26.3.1", "known_error": "In our tests on 28 metals, its plasma frequencies missed the measured ones by 13% in the median and were mostly too high, most of all in the magnets Fe and FeSn, at 1.7 and 2.6 times the measured."}, "notes": ["BoltzTraP2 interpolated the bands from 3434 irreducible k-points. The sums over the Fermi surface are at 300 K, without spin–orbit coupling. The plasma frequency is Drude's, unscreened. All electrons are taken to have one mean free path λ, which isn't calculated. Correlations that make electrons heavier are left out."], "values": {"plasma_frequency_eV": 2.04, "rms_fermi_velocity_1e5_m_per_s": 1.67, "resistivity_times_mean_free_path_1e-16_ohm_m2": 21.5, "lowest_plasma_frequency_eV": 1.53, "highest_plasma_frequency_eV": 2.25, "resistivity_times_mean_free_path_along_best_axis_1e-16_ohm_m2": 18.1, "resistivity_times_mean_free_path_along_worst_axis_1e-16_ohm_m2": 34.4}, "structure": {"cell": {"a": 6.637, "c": 13.616}, "sites": [["Zr", "4c", 0, 0, 0], ["Zr", "16l", 0.1652, 0.6652, 0.1484], ["Ni", "8h", 0.3706, 0.8706, 0], ["Pt", "4a", 0, 0, 0.25]], "relaxed_in": "r²SCAN", "starting_structure": "a calculated one from the Alexandria database"}, "ground_state": {"method": "r²SCAN", "program": "dft", "energy_above_hull_meV_per_atom": 44, "magnetic_order": "none"}, "notes_on_the_results": {"notes": ["The plasma frequency is 2.25 eV in the ab plane and 1.53 along c, with a root mean square of 2.04. On their own k-mesh, these sums have 1.07 states per eV and atom at the Fermi level.", "The resistivity times λ is 18.1 × 10⁻¹⁶ Ω m² in the ab plane and 34.4 along c, with a harmonic mean of 21.5."]}, "run_times": {"this_property": ["r²SCAN single point with band energies, 16 runs (16 atoms, 147 k-points): from 5 s (bands at 30 k-points) to 98 s (bands at 320 k-points) on 16 vCPUs, summing to 12 min.", "BoltzTraP2, band interpolation and Boltzmann transport, 5 runs (16 atoms): from 3 s (11 bands, 30 irreducible k-points) to 13 s (12 bands, 1,221 irreducible k-points) on 4 vCPUs (AMD EPYC), summing to 27 s.", "BoltzTraP2, band interpolation and Boltzmann transport (16 atoms, 12 bands, 3,434 irreducible k-points): 53 s on 32 vCPUs (AMD EPYC).", "Together these used 3.7 vCPU-hours."]}}